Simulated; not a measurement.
{"formula": "La4O4S3", "space_group": "Amm2", "property": "lattice thermal conductivity", "of": {"temperature_K": 300}, "method": {"name": "the phonons' Boltzmann equation with three-phonon, four-phonon and isotope scattering, and wave-like tunnelling between branches, on forces from r²SCAN", "program": "The DFT code, phono3py 4.13 and FourPhonon 1.3, with our own scripts for the force constants", "known_error": "In our test of r²SCAN near 300 K on 44 crystals that are bonded in three dimensions, it lay typically 13% above single crystals' measured values and 50% above polycrystals', and one in ten was off by a factor of 2."}, "notes": ["The crystal is taken as perfectly ordered, and any mixing of its elements on one kind of site, as in a solid solution, would usually lower the conductivity, and greatly if their masses differ widely.", "The conductivity is a mean over directions, for the perfect lattice as it is at 0 K, whether or not that survives to this temperature.", "The force constants were fitted to the forces in 128 randomly displaced supercells, with Born charges found by perturbation theory with r²SCAN.", "The strongest bonds set the cubic forces' share, which says little of a loosely held atom.", "The carriers' medians are weighted by the heat that each mode carries, and that of the free path needn't be the product of the other two. These medians follow whichever modes still carry the heat, so more scattering can raise them.", "The carriers' speed along a direction is only its part that way, and the figures that name no direction are of the mean.", "Branches are counted from the lowest at each wavevector.", "The phonons' mesh has 910 wavevectors, and a listed mode's share of the heat is that of all its equivalent wavevectors together. The modes nearest Γ also stand for the longer waves that the mesh misses, so their shares, and those of the lowest frequencies, depend on the mesh.", "Tunnelling between branches is in the conductivity, and is left out of the shares of the heat and of the medians.", "An element's sites are numbered in the order in which the structure lists them.", "Wavevectors q are in the reciprocal axes of the conventional cell.", "The remaining notes are on the crystal's structure and ground state.", "The gap in r²SCAN is typically 20 to 30% too narrow, by our tests."], "structure": {"cell": {"a": 8.478, "b": 4.038, "c": 12.91}, "sites": [["La", "2a", 0, 0, 0], ["La", "2b", 0.5, 0, 0.0188], ["La", "4c", 0.2349, 0, 0.6938], ["O", "2a", 0, 0, 0.5921], ["O", "2b", 0.5, 0, 0.6209], ["O", "4c", 0.2435, 0, 0.0922], ["S", "2a", 0, 0, 0.3158], ["S", "4c", 0.3732, 0, 0.3573]], "relaxed_in": "r²SCAN", "starting_structure": "a calculated one, made by putting other elements into a structure from the Materials Project or the Crystallography Open Database and relaxing it with the learned potential PET-OMat"}, "values": {"conductivity_W_per_m_K": 5.8, "conductivity_by_axis_W_per_m_K": {"a": 6.2, "b": 7.7, "c": 3.6}, "isotopically_pure_conductivity_W_per_m_K": 5.9, "conductivity_in_100_nm_grains_W_per_m_K": 3.8, "conductivity_by_axis_within_one_100_nm_grain_W_per_m_K": {"a": 4.0, "b": 5.4, "c": 1.9}, "frequency_below_which_heat_is_carried_in_100_nm_grains_cm-1": {"50%": 72, "90%": 310}, "percent_of_heat_by_the_lowest_three_branches_in_100_nm_grains": 56, "lattice_thermal_diffusivity_mm2_per_s": 3.2, "isochoric_heat_capacity_MJ_per_m3_K": 1.81, "heat_carriers": {"median_free_path_nm": 39, "median_speed_km_per_s": 2.5, "median_lifetime_ps": 15, "percent_of_heat_capacity_that_carries_half_the_heat": 1.2}, "heat_carriers_along_the_best_direction": {"median_speed_km_per_s": 1.9, "median_lifetime_ps": 9.7, "percent_of_heat_capacity_that_carries_half_the_heat": 1.6}, "heat_carriers_along_the_worst_direction": {"median_speed_km_per_s": 1.9, "median_lifetime_ps": 38, "percent_of_heat_capacity_that_carries_half_the_heat": 0.21}, "frequency_below_which_heat_is_carried_cm-1": {"50%": 53, "90%": 172}, "percent_of_heat_by_frequency_cm-1": {"0 to 50": 48, "50 to 100": 32, "100 to 150": 9, "150 to 200": 3, "200 to 250": 1, "250 to 300": 1, "300 to 350": 3, "over 350": 4}, "percent_of_heat_by_branch": {"1": 25, "2": 24, "3": 21, "4": 5, "5": 4, "6": 3, "7 to 33": 18}, "modes_that_carry_the_most_heat": [{"branch": 3, "at": "q = (0, 1/13, 0)", "equivalent_wavevectors": 2, "frequency_cm-1": 36, "speed_km_per_s": 5.6, "lifetime_ps": 58, "percent_of_heat": 2.9}, {"branch": 3, "at": "q = (0, 0, 1/5)", "equivalent_wavevectors": 2, "frequency_cm-1": 25, "speed_km_per_s": 4.7, "lifetime_ps": 100, "percent_of_heat": 2.8}, {"branch": 3, "at": "q = (1/7, 0, 0)", "equivalent_wavevectors": 2, "frequency_cm-1": 28, "speed_km_per_s": 4.9, "lifetime_ps": 66, "percent_of_heat": 2.1}, {"branch": 3, "at": "q = (1/7, 0, 1/5)", "equivalent_wavevectors": 4, "frequency_cm-1": 34, "speed_km_per_s": 4.4, "lifetime_ps": 42, "percent_of_heat": 1.8}, {"branch": 2, "at": "q = (1/7, 0, 0)", "equivalent_wavevectors": 2, "frequency_cm-1": 16, "speed_km_per_s": 2.9, "lifetime_ps": 160, "percent_of_heat": 1.8}, {"branch": 2, "at": "q = (1/7, 1/13, 0)", "equivalent_wavevectors": 4, "frequency_cm-1": 26, "speed_km_per_s": 3.0, "lifetime_ps": 78, "percent_of_heat": 1.7}, {"branch": 3, "at": "q = (1/7, 1/13, 0)", "equivalent_wavevectors": 4, "frequency_cm-1": 44, "speed_km_per_s": 5.0, "lifetime_ps": 28, "percent_of_heat": 1.7}, {"branch": 3, "at": "q = (1/7, 1/13, 1/5)", "equivalent_wavevectors": 8, "frequency_cm-1": 49, "speed_km_per_s": 4.6, "lifetime_ps": 17, "percent_of_heat": 1.6}], "heat_capacity_weighted_anharmonic_linewidth_percent_of_frequency": 1.7, "cubic_forces_at_classical_thermal_displacements_percent_of_harmonic": 16, "four_phonon_percent_of_heat_carrying_phonons_scattering": 5, "tunnelling_percent_of_conductivity": 3}, "ground_state": {"method": "r²SCAN", "program": "dft", "energy_above_hull_meV_per_atom": 1, "magnetic_order": "none"}, "notes_on_the_results": {"notes": ["The conductivity would be 5% higher without four-phonon scattering, and 1% lower in the relaxation-time approximation.", "Our own correction for the longest sound waves, which phono3py's mesh samples poorly, gives 11% of the conductivity.", "The grains' walls are taken to scatter every phonon. The conductivity in grains includes 0.21 W/(m K) of tunnelling, which was calculated again with the walls' scattering added to the modes' widths. The values by axis within one grain include tunnelling.", "Tunnelling isn't calculated again for the mean values without four-phonon scattering and with one isotope of each element, but is held at 0.20 W/(m K).", "By the fitted force constants, the lowest optical mode at Γ is 70 cm⁻¹, moving the atoms mostly along a, with 75% of its kinetic energy on S (59% on S2 and 16% on S1) and 21% on La (15% on La1); and the lowest mode of the waves that double the cell, at the zone-boundary point q = (0, 0, 1), is 32 cm⁻¹, moving the atoms mostly along a, with 80% of its kinetic energy on La (40% on La3 and 29% on La1) and 11% on S. Under 40 cm⁻¹ the fit can be off by tens of cm⁻¹, and can hide a weak instability. A mode can be low because its atoms are heavy, so these shares needn't show which atom is held most loosely.", "A separate calculation of its harmonic spectrum, by frozen waves, found no imaginary mode at its own wavevectors."]}, "run_times": {"this_property": ["Drawing of randomly displaced supercells: 2 s on 4 vCPUs (AMD EPYC).", "r²SCAN single point, 110 runs: from 12 s (33 atoms, 4 k-points) to 34 s (55 atoms, 4 k-points) on 4 vCPUs (AMD EPYC), summing to 40 min.", "r²SCAN single point, 22 runs: from 8 s (55 atoms, 6 k-points) to 17 s (55 atoms, 2×2×2 k-mesh) on 16 vCPUs, summing to 4.0 min.", "r²SCAN DFPT permittivity and Born charges with their ground state (11 atoms, 80 k-points, 300-point k-mesh for the density and further k-points of its own for the field's response): 46 s on 16 vCPUs (AMD EPYC).", "phono3py and FourPhonon, phonon Boltzmann transport with three-phonon scattering and randomly sampled four-phonon processes, after a fit of force constants to given forces (11 atoms, 910 three-phonon q-points): 3.6 min on 16 vCPUs (AMD EPYC).", "Together these used 4.9 vCPU-hours."]}}